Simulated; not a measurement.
{"formula": "Ti2Te3Se", "space_group": "Pm", "property": "relaxed structure and formation energy", "method": {"name": "r²SCAN+rVV10", "program": "dft", "known_error": "On layered crystals in our tests, it missed measured formation enthalpies by 0.08 eV per atom and volumes by 1.9% on average. Its competing phases and elements may have used any of our builds. Put on one zero, their energies agreed within 0.13 meV per atom in nine of ten, but about one magnetic run in fifty ended in another state."}, "notes": ["A learned potential took the relaxation's first steps, and DFT finished it. No distortion of lower symmetry was looked for, except any that an order of spins or orbitals brings, so the crystal may be unstable against one.", "The values with spin–orbit coupling rest on a further run, with no atom moved. All the others leave it out.", "The hull is built from a list of measured and predicted phases of these elements, in the same method. Most of those were relaxed by a learned potential and then loosely by DFT, which in a few left the potential's cell as it was.", "In our tests the cohesive energies of 22 transition metals missed by 0.4 eV per atom on average, and a compound carries its elements' errors in proportion.", "The states at the Fermi level are averaged over about 0.1 eV.", "A label such as Ti1 counts that element's sites, in the structure's order.", "The formation energy is relative to ω-Ti (lower in r²SCAN+rVV10 than its usual form), trigonal Te and trigonal Se.", "Our list of phases has no other structure of this formula, so none was compared."], "structure": {"cell": {"a": 6.444, "b": 3.71, "c": 6.584, "beta": 90.28}, "sites": [["Ti", "1a", 0, 0, 0], ["Ti", "1b", 0.4832, 0.5, 0.9938], ["Te", "1a", 0.3224, 0, 0.7235], ["Te", "1a", 0.6597, 0, 0.2505], ["Te", "1b", 0.8233, 0.5, 0.7342], ["Se", "1b", 0.1592, 0.5, 0.2133]], "relaxed_in": "r²SCAN+rVV10", "before_relaxation": {"source": "a calculated one from the Open Quantum Materials Database", "space_group": "Pm", "cell": {"a": 6.394, "b": 3.686, "c": 6.778, "beta": 90.12}, "sites": [["Ti", "1a", 0, 0, 0], ["Ti", "1b", 0.4842, 0.5, 0.9951], ["Te", "1a", 0.3253, 0, 0.7279], ["Te", "1a", 0.6596, 0, 0.2493], ["Te", "1b", 0.8241, 0.5, 0.7368], ["Se", "1b", 0.1586, 0.5, 0.2108]]}}, "values": {"formation_energy_eV_per_atom": -0.948, "energy_above_hull_meV_per_atom": 6, "cohesive_energy_eV_per_atom": 4.29, "band_gap_eV": 0.0, "states_at_fermi_level_per_eV_per_atom": 0.34, "unenhanced_sommerfeld_coefficient_mJ_per_K2_per_mol_of_atoms": 0.8, "density_g_per_cm3": 5.88, "volume_Å3_per_atom": 26.23, "magnetic_order": "none", "formation_energy_with_spin_orbit_eV_per_atom": -0.945, "band_gap_with_spin_orbit_eV": 0.0, "states_at_fermi_level_with_spin_orbit_per_eV_per_atom": 0.36, "dimensions_of_bonding": 2, "is_polar": true, "nearest_neighbours_Å": {"Ti–Se": 2.54, "Ti–Te": 2.75}, "neighbours": {"Ti1": "2 Se at 2.54 Å and 4 Te (1 at 2.75, 1 at 2.77 and 2 at 2.79 Å) [TiSe₂Te₄ octahedron, angles 83 to 94°]", "Ti2": "1 Se at 2.54 Å and 5 Te (2 at 2.75, 2 at 2.77 and 1 at 2.79 Å) [TiSeTe₅ octahedron, angles 84 to 95°]", "Te1": "3 Ti at 2.77 Å", "Te2": "3 Ti at 2.75 Å", "Te3": "3 Ti at 2.79 Å", "Se": "3 Ti at 2.54 Å"}, "shortest_distances_of_other_pairs_Å": {"Ti–Ti": 3.62}, "lowest_mixture_of_other_formulas": [{"formula": "TiTe2", "space_group": "P-3m1", "share_of_atoms": 0.5, "formation_energy_eV_per_atom": -0.83, "structure_is_from": "the Materials Project"}, {"formula": "TiTeSe", "space_group": "P3m1", "share_of_atoms": 0.5, "formation_energy_eV_per_atom": -1.076, "structure_is_from": "the Materials Project"}], "energy_above_that_mixture_meV_per_atom": 6}, "notes_on_the_results": {"notes": ["Through its 4 Te and 2 Se, Ti1 shares edges with 6 Ti. Through its 5 Te and 1 Se, Ti2 shares edges with 6 Ti.", "The strongest bonds, judged by their lengths, form layers, and the shortest contact between those is Te–Te at 3.81 Å.", "The relaxed crystal is itself among the listed phases, one from OQMD.", "No lower state came from starting with parallel spins. The first, coarse run had moments, which died in the relaxation."]}, "run_times": {"relaxation_and_ground_state": ["The learned potential PET-MAD, first guess at the structure, which DFT may not use (6 atoms): 14 s on 4 vCPUs (Intel Xeon).", "r²SCAN+rVV10 single point, 4 runs (6 atoms): from 15 s (54 k-points, spin-polarised) to 26 s (192 k-points, spin-polarised, light settings) on 4 vCPUs (AMD EPYC), summing to 79 s.", "r²SCAN+rVV10 relaxation, 3 runs (6 atoms): from 30 s (560 k-points, 6 steps) to 39 s (224 k-points, spin-polarised, 7 steps) on 16 vCPUs (AMD EPYC), summing to 1.8 min.", "r²SCAN+rVV10 single point with band energies (6 atoms, 270 k-points, bands at 386 k-points): 13 s on 16 vCPUs (AMD EPYC).", "r²SCAN+rVV10 single point with density of states (6 atoms, 128 k-points, 1,024-point k-mesh for the density of states): 9 s on 16 vCPUs (AMD EPYC).", "r²SCAN+rVV10+SOC single point with density of states (6 atoms, 128 k-points, 1,024-point k-mesh for the density of states): 38 s on 16 vCPUs (AMD EPYC).", "Together these used 50 vCPU-minutes."]}}